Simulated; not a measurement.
{"formula": "PdPt4Cu4", "space_group": "I4/mmm", "property": "relaxed structure and formation energy", "method": {"name": "r²SCAN", "program": "dft", "known_error": "On alloys and other crystals with few anions or none in our tests, it missed measured formation enthalpies by 0.05 eV per atom and volumes by 1.5% on average. Its competing phases and elements may have used any of our builds. Put on one zero, their energies agreed within 0.13 meV per atom in nine of ten, but about one magnetic run in fifty ended in another state."}, "notes": ["A learned potential took the relaxation's first steps, and DFT finished it. No distortion of lower symmetry was looked for, except any that an order of spins or orbitals brings, so the crystal may be unstable against one.", "The values with spin–orbit coupling rest on a further run, with no atom moved. All the others leave it out.", "The hull is built from a list of measured and predicted phases of these elements, in the same method. Most of those were relaxed by a learned potential and then loosely by DFT, which in a few left the potential's cell as it was.", "In our tests the cohesive energies of 22 transition metals missed by 0.4 eV per atom on average, and a compound carries its elements' errors in proportion.", "The states at the Fermi level are averaged over about 0.1 eV.", "The formation energy is relative to fcc Pd (ferromagnetic in r²SCAN, unlike the real metal; the moments lower that metal by about 10 meV per Pd atom), fcc Pt and fcc Cu.", "Our list of phases has no other structure of this formula, so none was compared."], "values": {"formation_energy_eV_per_atom": -0.112, "energy_above_hull_meV_per_atom": 54, "cohesive_energy_eV_per_atom": 4.82, "band_gap_eV": 0.0, "states_at_fermi_level_per_eV_per_atom": 0.57, "unenhanced_sommerfeld_coefficient_mJ_per_K2_per_mol_of_atoms": 1.34, "density_g_per_cm3": 15.33, "volume_Å3_per_atom": 13.74, "magnetic_order": "none", "formation_energy_with_spin_orbit_eV_per_atom": -0.108, "band_gap_with_spin_orbit_eV": 0.0, "states_at_fermi_level_with_spin_orbit_per_eV_per_atom": 0.61, "dimensions_of_bonding": 3, "is_polar": false, "nearest_neighbours_Å": {"Cu–Cu": 2.56, "Pt–Cu": 2.64, "Pd–Cu": 2.72}, "neighbours": {"Pd": "4 Cu at 2.72 Å and 8 Pt at 2.73 Å [cuboctahedron]", "Pt": "6 Cu (2 at 2.64 and 4 at 2.73 Å), 4 Pt (2 at 2.64 and 2 at 2.72 Å) and 2 Pd at 2.73 Å [cuboctahedron]", "Cu": "5 Cu (1 at 2.56 and 4 at 2.65 Å), 6 Pt (2 at 2.64 and 4 at 2.73 Å) and 1 Pd at 2.72 Å [cuboctahedron]"}, "shortest_distances_of_other_pairs_Å": {"Pd–Pd": 3.86}, "lowest_mixture_of_other_formulas": [{"formula": "PtCu", "space_group": "R-3m", "share_of_atoms": 0.778, "formation_energy_eV_per_atom": -0.184, "structure_is_from": "the Materials Project"}, {"formula": "Pd2PtCu", "space_group": "Cmmm", "share_of_atoms": 0.222, "formation_energy_eV_per_atom": -0.102, "structure_is_from": "Alexandria"}], "energy_above_that_mixture_meV_per_atom": 54}, "structure": {"cell": {"a": 8.001, "c": 3.862}, "sites": [["Pd", "2a", 0, 0, 0], ["Pt", "8h", 0.3299, 0.3299, 0], ["Cu", "8i", 0.3402, 0, 0]], "relaxed_in": "r²SCAN", "before_relaxation": {"source": "a calculated one from the Alexandria database", "space_group": "I4/mmm", "cell": {"a": 8.085, "c": 3.907}, "sites": [["Pd", "2a", 0, 0, 0], ["Pt", "8h", 0.3299, 0.3299, 0], ["Cu", "8i", 0.3391, 0, 0]]}}, "notes_on_the_results": {"notes": ["No lower state came from starting with parallel or opposed spins."]}, "run_times": {"relaxation_and_ground_state": ["The learned potential PET-MAD, first guess at the structure, which DFT may not use (9 atoms): 11 s on 4 vCPUs (AMD EPYC).", "r²SCAN single point, 11 runs: from 9 s (9 atoms, 81 k-points, spin-polarised) to 39 s (18 atoms, 160 k-points, spin-polarised, light settings) on 4 vCPUs (Intel Xeon), summing to 3.8 min.", "r²SCAN single point (18 atoms, 180 k-points, spin-polarised, light settings): 21 s on 16 vCPUs (AMD EPYC).", "r²SCAN relaxation (9 atoms, 320 k-points, 5 steps): 17 s on 4 vCPUs (Intel Xeon).", "r²SCAN relaxation (9 atoms, 1,029 k-points, 4 steps): 13 s on 16 vCPUs (AMD EPYC).", "r²SCAN single point with band energies (9 atoms, 360 k-points, bands at 159 k-points): 27 s on 4 vCPUs (Intel Xeon).", "r²SCAN single point with density of states (9 atoms, 192 k-points, 1,536-point k-mesh for the density of states): 20 s on 4 vCPUs (Intel Xeon).", "r²SCAN+SOC single point with density of states (9 atoms, 192 k-points, 1,536-point k-mesh for the density of states): 20 s on 16 vCPUs (AMD EPYC).", "Together these used 34 vCPU-minutes."]}}